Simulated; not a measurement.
{"formula": "Hf2FeNi9", "space_group": "P4/mmm", "property": "magnetic ground state among collinear orders", "method": {"name": "r²SCAN", "program": "dft", "known_error": "On metals of V to Ni other than oxides and halides in our tests, it told rightly whether a magnet has a net moment or is an antiferromagnet in 82 of 96, made strong magnets' net moments 14% too large on average, and gave moments to 13 of 22 that have no magnetic order. Its competing phases and elements may have used any of our builds. Put on one zero, their energies agreed within 0.13 meV per atom in nine of ten, but about one magnetic run in fifty ended in another state."}, "notes": ["The moments are spins alone, and a site's is that within a sphere whose radius is about 0.4 of its atom's shortest bond.", "A label such as Ni1 counts that element's sites, in the structure's order.", "The values with spin–orbit coupling rest on a further run, with no atom moved and the spins started along c. All the others leave it out.", "Moments that are too large can reverse the polarisation's sign, as they do in iron.", "r²SCAN puts the magnetic metals Cr, Fe and Co too low in energy beside many of their compounds, so one that has been made can seem unstable, most of all where that element is among its competing phases.", "In our tests r²SCAN made most magnetic metals' net moments too large, a few by over half. A weak moment can be several times too large, and even a large one may not be real."], "caution": "Some of these results are doubtful; see the notes after them.", "structure": {"cell": {"a": 3.648, "c": 10.847}, "sites": [["Hf", "2g", 0, 0, 0.3266], ["Fe", "1a", 0, 0, 0], ["Ni", "1c", 0.5, 0.5, 0], ["Ni", "2e", 0, 0.5, 0.5], ["Ni", "2h", 0.5, 0.5, 0.3287], ["Ni", "4i", 0, 0.5, 0.1537]], "relaxed_in": "r²SCAN", "starting_structure": "a calculated one from the Alexandria database"}, "values": {"magnetic_order": "ferromagnetic", "kind_of_order_is_decided_in_this_method": false, "net_moment_μB_per_formula_unit": 5.42, "magnetisation_T": 0.44, "site_moments_μB": {"Fe": 3.32, "Ni1": 0.69, "Ni4": 0.46}, "spin_polarisation_at_fermi_level_percent": -69, "with_spin_orbit": {"sizes_of_spin_moments_μB": {"Fe": 3.32, "Ni": {"from": 0.02, "to": 0.7}}, "net_spin_moment_μB_per_formula_unit": 5.42}, "without_it_on_the_same_k_points": {"sizes_of_spin_moments_μB": {"Fe": 3.32, "Ni": {"from": 0.02, "to": 0.7}}, "net_spin_moment_μB_per_formula_unit": 5.43}, "list_of_orders": [{"order": "parallel spins", "energy_meV_per_magnetic_atom": 0}, {"order": "spins opposed in none of the Fe–Fe pairs at 3.65 Å and all at 10.85 Å", "energy_meV_per_magnetic_atom": 0.3}, {"order": "spins opposed in 1/4 of the Fe–Fe pairs at 3.65 Å and none at 10.85 Å", "energy_meV_per_magnetic_atom": 63}, {"order": "spins opposed in half of the Fe–Fe pairs at 3.65 Å and all at 10.85 Å", "energy_meV_per_magnetic_atom": 122}, {"order": "spins opposed in all of the Fe–Fe pairs at 3.65 Å and all at 10.85 Å", "energy_meV_per_magnetic_atom": 135}]}, "ground_state": {"method": "r²SCAN", "program": "dft", "energy_above_hull_meV_per_atom": 40}, "notes_on_the_results": {"notes": ["By their coarse meshes of k-points, the list's energies can be several meV off.", "The polarisation is averaged over about 0.1 eV, and is negative since it favours the minority spin.", "The magnetic order is undecided, since the lowest states are too close to rank with confidence. One of them has opposed spins and no net moment, and the values are for another.", "This is the lowest state found from nine collinear starts. The list's distances and energies, per magnetic atom, are from rougher runs with fewer k-points, on the structure relaxed from parallel spins. With the two compared states relaxed and with the full k-points, the best other state lies 0.7 meV per magnetic atom higher. The list leaves out further states, from +122 up. The atoms that count as magnetic here are all of the Fe and 1/9 of the Ni."]}}